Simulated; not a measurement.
{"material": "amorphous Nb₀.₈Y₀.₂O₂.₃ on Ga₂AsSb", "family": "amorphous insulators on silicon, germanium and other cubic channels", "design": {"channel": "Ga2AsSb", "host": "Nb", "guest": "Y", "share": 0.2, "nitrogen": 0}, "what": "one cell of amorphous Nb₀.₈Y₀.₂O₂.₃", "formula": "Nb24Y6O69", "method": "Quenched from the melt with the learned potential PET-MAD, which also gave the vibrations, and relaxed with its cell in r²SCAN (our DFT code). The gap with vibrations is from one snapshot, so its difference from the gap at rest is noisy. A gap is at Γ. It passes over one filled level for every 20 anions, and up to as many empty ones that are spread over fewer than ten atoms. The number of empty levels that are passed over is 1 in r²SCAN, 1 in HSE06, and in dielectric-dependent PBE0 1 at rest and 0 in the snapshot. So those four gaps may not all end on the same level. With no empty level passed over in each, and the same filled ones, the gaps would be 3.61, 4.64, 5.46 and 5.24 eV. Our DFT code is version 0.2.0, and VASP is version 6.6.1, in our patched build r10. PET-MAD gives forces in two ways, as the gradient of its energy and by a quicker direct prediction, which needn't agree with it. This cell was quenched with the gradient, and the glasses in the method's own check against measurements with the direct forces. The optical permittivity is from r²SCAN in VASP.", "check_against_measurements": {"summary": "This method failed its check, against internal photoemission from one group on 12 channels and photoemission from seven groups on silicon. Between channels, a change in the insulator's conduction edge over the channel's valence edge was 0.68 eV off (root mean square), where 0.5 was allowed and predicting no change gives 0.70. A change of insulator was 0.69 eV off for electrons, against 0.64, and 0.87 for holes, against 0.92. Without silica, both were about twice as far off as predicting no change. Against internal photoemission, the conduction edges of insulators other than silica lay 0.5 eV too low on silicon, on average, and 0.5 eV too high on germanium. Barriers for holes were 0.7 eV too high on average, and Al₂O₃'s and HfO₂'s on silicon 0.9 to 2.3 eV too high. Nine of the alloy channels weren't compared, SiGe among them. The channel's gap, which the barrier for electrons subtracts, is unchecked, as are the density, the permittivity and the bonds.", "properties": {}}, "caveats": ["By our own rule, a cell is partly crystallised if its cations' strongest Bragg peak is over half a perfect crystal's. Glassy ones have 0.15 to 0.4 of it, and some lie between.", "The hybrid's gaps of these glasses can miss those of real films by about 2 eV either way. Silica's is 9.9 eV against a measured 8.9 (Afanas'ev and Stesmans, 2000)."], "quench_ps": 14.1, "partly_crystallised": false, "density_g_cm3": 3.92, "optical_permittivity_zz": 3.919, "gap_ev": {"r2scan": 3.74, "hse06": 4.776, "dielectric_dependent_pbe0": 5.589, "dielectric_dependent_pbe0_with_vibrations": 5.241}, "cations": {"Nb": {"anions_around": 5.125, "median_bond_angstrom": 1.937}, "Y": {"anions_around": 6.5, "median_bond_angstrom": 2.304}}, "largest_force_left_ev_angstrom": 0.032, "structure_from_learned_potential": {"lattice_angstrom": [[11.786, 0.0, 0.0], [0.0, 11.786, 0.0], [0.0, 0.0, 11.786]], "sites_fractional": [["Nb", 0.7286, 0.0135, 0.655], ["Nb", 0.5422, 0.5507, 0.5976], ["Nb", 0.9136, 0.2881, 0.1945], ["Y", 0.0214, 0.4073, 0.7697], ["Y", 0.4043, 0.2888, 0.5029], ["O", 0.2019, 0.0561, 0.0443], ["O", 0.053, 0.3075, 0.127], ["Nb", 0.649, 0.7799, 0.205], ["O", 0.7047, 0.2541, 0.797], ["O", 0.8525, 0.986, 0.7475], ["O", 0.7909, 0.1537, 0.6134], ["O", 0.0449, 0.4662, 0.9647], ["O", 0.376, 0.1302, 0.8658], ["Nb", 0.8216, 0.2579, 0.9018], ["O", 0.2775, 0.8609, 0.3319], ["O", 0.7473, 0.9085, 0.5388], ["O", 0.5048, 0.4483, 0.4947], ["O", 0.1917, 0.7602, 0.1142], ["O", 0.313, 0.4014, 0.3753], ["O", 0.6345, 0.4421, 0.6835], ["O", 0.7211, 0.59, 0.9503], ["O", 0.8915, 0.5377, 0.4546], ["Nb", 0.6689, 0.7351, 0.8905], ["O", 0.9462, 0.6582, 0.8964], ["Nb", 0.2784, 0.1394, 0.1532], ["O", 0.8626, 0.733, 0.414], ["Y", 0.0318, 0.0543, 0.3255], ["Nb", 0.843, 0.6403, 0.5786], ["O", 0.0765, 0.9181, 0.7342], ["O", 0.9086, 0.1249, 0.1955], ["O", 0.4331, 0.5531, 0.7248], ["O", 0.8489, 0.9871, 0.3565], ["O", 0.7936, 0.3559, 0.5219], ["O", 0.2884, 0.2845, 0.0918], ["O", 0.6093, 0.0501, 0.3614], ["Y", 0.9197, 0.8231, 0.8102], ["Nb", 0.3388, 0.7715, 0.4679], ["O", 0.1793, 0.309, 0.8856], ["O", 0.573, 0.2352, 0.5663], ["O", 0.57, 0.9916, 0.9804], ["Nb", 0.1444, 0.7921, 0.2703], ["O", 0.4043, 0.0488, 0.2011], ["O", 0.7341, 0.6532, 0.2633], ["O", 0.1879, 0.1443, 0.2752], ["Nb", 0.9492, 0.3656, 0.4668], ["Nb", 0.7458, 0.0961, 0.2791], ["Nb", 0.2743, 0.2169, 0.7895], ["O", 0.0902, 0.4523, 0.4279], ["Nb", 0.7119, 0.9963, 0.0272], ["O", 0.8038, 0.1023, 0.9513], ["O", 0.5299, 0.7779, 0.8418], ["Nb", 0.2918, 0.5569, 0.8004], ["O", 0.7645, 0.2431, 0.3075], ["O", 0.9525, 0.2291, 0.8214], ["O", 0.6031, 0.7446, 0.0645], ["O", 0.5947, 0.0071, 0.7281], ["O", 0.7567, 0.7258, 0.7591], ["Y", 0.4524, 0.9608, 0.8403], ["Nb", 0.2059, 0.5006, 0.3335], ["O", 0.2526, 0.6546, 0.3651], ["O", 0.991, 0.0104, 0.5206], ["O", 0.005, 0.3057, 0.6029], ["O", 0.8934, 0.5797, 0.1268], ["O", 0.6831, 0.6267, 0.5613], ["O", 0.1896, 0.4842, 0.1754], ["Nb", 0.902, 0.8802, 0.4744], ["O", 0.4465, 0.6702, 0.5211], ["Nb", 0.8877, 0.5992, 0.2934], ["O", 0.7667, 0.8589, 0.9395], ["O", 0.2317, 0.7837, 0.5796], ["O", 0.2363, 0.7025, 0.7956], ["O", 0.3347, 0.9482, 0.6963], ["O", 0.0385, 0.657, 0.2823], ["O", 0.2823, 0.5007, 0.9503], ["O", 0.4318, 0.9007, 0.4783], ["O", 0.6767, 0.1127, 0.1386], ["O", 0.3935, 0.1225, 0.42], ["O", 0.0961, 0.9288, 0.1903], ["Nb", 0.2194, 0.8577, 0.7353], ["Nb", 0.4587, 0.0013, 0.3516], ["Nb", 0.1723, 0.4007, 0.0325], ["O", 0.8255, 0.3153, 0.0627], ["O", 0.9809, 0.2438, 0.3722], ["O", 0.0442, 0.8597, 0.3812], ["O", 0.9137, 0.5414, 0.6714], ["O", 0.3441, 0.2969, 0.6736], ["O", 0.8553, 0.42, 0.867], ["O", 0.1841, 0.4856, 0.7201], ["Nb", 0.1575, 0.895, 0.0285], ["Nb", 0.6919, 0.3008, 0.6328], ["O", 0.0248, 0.8807, 0.9607], ["Nb", 0.8758, 0.5482, 0.9723], ["O", 0.5286, 0.8375, 0.2829], ["Y", 0.9941, 0.1049, 0.6773], ["O", 0.7406, 0.9075, 0.1708], ["O", 0.1695, 0.1322, 0.7159], ["O", 0.9018, 0.4297, 0.2852], ["O", 0.9255, 0.7802, 0.6146], ["O", 0.264, 0.8899, 0.9015]]}, "structure_after_r2scan": {"lattice_angstrom": [[11.774, 0.372, 0.32], [0.372, 11.928, 0.114], [0.32, 0.114, 11.686]], "sites_fractional": [["Nb", 0.7328, 0.0287, 0.6664], ["Nb", 0.5442, 0.5591, 0.5823], ["Nb", 0.909, 0.291, 0.2031], ["Y", 0.0219, 0.3961, 0.7705], ["Y", 0.4221, 0.3012, 0.5028], ["O", 0.2201, 0.0361, 0.0494], ["O", 0.0457, 0.3162, 0.1285], ["Nb", 0.6517, 0.7843, 0.2055], ["O", 0.7028, 0.2795, 0.811], ["O", 0.8582, 0.9875, 0.7493], ["O", 0.7976, 0.1666, 0.6312], ["O", 0.0478, 0.4746, 0.9641], ["O", 0.369, 0.1219, 0.8596], ["Nb", 0.8183, 0.2616, 0.9122], ["O", 0.2762, 0.838, 0.3049], ["O", 0.7524, 0.9227, 0.5517], ["O", 0.5288, 0.451, 0.4829], ["O", 0.1826, 0.7477, 0.1023], ["O", 0.3245, 0.407, 0.3738], ["O", 0.6159, 0.4524, 0.6895], ["O", 0.7244, 0.5885, 0.9483], ["O", 0.894, 0.5388, 0.4657], ["Nb", 0.6775, 0.7339, 0.891], ["O", 0.9388, 0.6689, 0.9103], ["Nb", 0.2837, 0.1299, 0.148], ["O", 0.8605, 0.735, 0.4263], ["Y", 0.0314, 0.05, 0.3263], ["Nb", 0.8428, 0.6483, 0.598], ["O", 0.0873, 0.9259, 0.7281], ["O", 0.9117, 0.1271, 0.1986], ["O", 0.4118, 0.5697, 0.6947], ["O", 0.8533, 0.9776, 0.3514], ["O", 0.7895, 0.3641, 0.5291], ["O", 0.2801, 0.2737, 0.0815], ["O", 0.6204, 0.041, 0.3725], ["Y", 0.9315, 0.8259, 0.8094], ["Nb", 0.3375, 0.7724, 0.4478], ["O", 0.1711, 0.3047, 0.8812], ["O", 0.5799, 0.2348, 0.5846], ["O", 0.5563, 0.9913, 0.9914], ["Nb", 0.1395, 0.7771, 0.2634], ["O", 0.4188, 0.0592, 0.2046], ["O", 0.7311, 0.6618, 0.282], ["O", 0.1887, 0.132, 0.2724], ["Nb", 0.9458, 0.3662, 0.4689], ["Nb", 0.7504, 0.0943, 0.2777], ["Nb", 0.272, 0.2149, 0.7812], ["O", 0.0901, 0.439, 0.4165], ["Nb", 0.7012, 0.9956, 0.0223], ["O", 0.7857, 0.1057, 0.9461], ["O", 0.5379, 0.7726, 0.8425], ["Nb", 0.2768, 0.5563, 0.7854], ["O", 0.7529, 0.2377, 0.3146], ["O", 0.9502, 0.2224, 0.8264], ["O", 0.6107, 0.7469, 0.0661], ["O", 0.601, 0.0156, 0.7495], ["O", 0.7697, 0.723, 0.7512], ["Y", 0.4498, 0.9521, 0.8453], ["Nb", 0.2074, 0.4961, 0.3288], ["O", 0.2386, 0.647, 0.3646], ["O", 0.9868, 0.0105, 0.5174], ["O", 0.0033, 0.3043, 0.6032], ["O", 0.8836, 0.576, 0.1358], ["O", 0.6848, 0.6306, 0.5677], ["O", 0.1972, 0.4786, 0.1684], ["Nb", 0.9045, 0.8789, 0.4784], ["O", 0.458, 0.6748, 0.4831], ["Nb", 0.8826, 0.5991, 0.307], ["O", 0.7633, 0.8617, 0.9304], ["O", 0.2401, 0.7772, 0.5758], ["O", 0.2076, 0.6996, 0.7975], ["O", 0.3505, 0.93, 0.6933], ["O", 0.0315, 0.6504, 0.2794], ["O", 0.2829, 0.4864, 0.9329], ["O", 0.4016, 0.9118, 0.4636], ["O", 0.6732, 0.1069, 0.1436], ["O", 0.4071, 0.1403, 0.4235], ["O", 0.0886, 0.92, 0.1875], ["Nb", 0.2279, 0.8521, 0.73], ["Nb", 0.4688, 0.0141, 0.3546], ["Nb", 0.1751, 0.4003, 0.0285], ["O", 0.8171, 0.3095, 0.0745], ["O", 0.9738, 0.2425, 0.3723], ["O", 0.0487, 0.8498, 0.3852], ["O", 0.9167, 0.5414, 0.6807], ["O", 0.3473, 0.3038, 0.6741], ["O", 0.8636, 0.4182, 0.8819], ["O", 0.175, 0.4854, 0.7112], ["Nb", 0.1539, 0.889, 0.0257], ["Nb", 0.6873, 0.3122, 0.6447], ["O", 0.024, 0.8927, 0.9559], ["Nb", 0.8816, 0.5499, 0.981], ["O", 0.5283, 0.8507, 0.2827], ["Y", 0.9974, 0.1054, 0.6744], ["O", 0.7452, 0.9015, 0.1617], ["O", 0.1735, 0.14, 0.7018], ["O", 0.8868, 0.4295, 0.2964], ["O", 0.9357, 0.7796, 0.6173], ["O", 0.2668, 0.8782, 0.8967]]}, "run_times": ["r²SCAN and HSE06 on the channel's crystal in our DFT code (8 atoms): 91 s on 16 vCPUs (AMD EPYC).", "melt and quench of the insulator on the channel with PET-MAD, 10 runs (232 atoms): 1,134 to 1,478 s each on 16 vCPUs (AMD EPYC).", "r²SCAN relaxation of the stack in our DFT code, 10 runs (232 atoms): 359 to 1,336 s each on 16 vCPUs (AMD EPYC, Intel Xeon).", "melt, quench and vibrations of the glass with PET-MAD, on its energy's gradient, 6 runs (99 atoms): 3,350 to 3,581 s each on 4 vCPUs (AMD EPYC).", "r²SCAN relaxation of the glass in our DFT code, 6 runs (99 atoms): 157 to 786 s each on 16 vCPUs (AMD EPYC, Intel Xeon).", "levels of the glass in our DFT code, once with HSE06 and twice with dielectric-dependent PBE0, 6 runs (99 atoms): 423 to 667 s each on 16 vCPUs (Intel Xeon)."]}